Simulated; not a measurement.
{"formula": "AgZnTe2", "space_group": "I-42d", "property": "lattice thermal conductivity", "of": {"temperature_K": 600}, "method": {"name": "the phonons' Boltzmann equation with three-phonon, four-phonon and isotope scattering but none by electrons, and wave-like tunnelling between branches, on forces from r²SCAN+rVV10", "program": "The DFT code, phono3py 4.13 and FourPhonon 1.3, with our own scripts for the force constants", "known_error": "In our tests near 300 K, some in PBEsol, crystals that were too anharmonic for this method or had imaginary modes came out at 0.3 to 4 times the measured value."}, "notes": ["The crystal is taken as perfectly ordered, and any mixing of its elements on one kind of site, as in a solid solution, would usually lower the conductivity, and greatly if their masses differ widely.", "The supercells' electrons are smeared by 0.2 eV, which weakens any anomaly that comes from the Fermi surface.", "Wavevectors q are in the reciprocal axes of the conventional cell.", "The values leave out spin–orbit coupling."], "caution": "Some of these results are doubtful; see the notes after them.", "structure": {"cell": {"a": 6.254, "c": 11.937}, "sites": [["Ag", "4a", 0, 0, 0], ["Zn", "4b", 0, 0, 0.5], ["Te", "8d", 0.2646, 0.25, 0.125]], "relaxed_in": "r²SCAN+rVV10", "starting_structure": "a calculated one from the Alexandria database"}, "values": {"conductivity_W_per_m_K": null}, "ground_state": {"method": "r²SCAN+rVV10", "program": "dft", "energy_above_hull_meV_per_atom": 112, "magnetic_order": "none"}, "notes_on_the_results": {"notes": ["The conductivity isn't settled, since in displacements as large as thermal motion's at 600 K the cubic forces are 39.8% of the harmonic ones, and we trust force constants of the lattice at rest only up to 30%. Its phonons' widths are on average 7.9% of their frequencies. The fitted force constants give no imaginary phonon.", "The solution itself came to 0.88 W/(m K), as a mean over directions. That and the figures below may be far off, and count as no values. In our tests, crystals that were too anharmonic mostly came out at 0.4 to 0.9 times their measured conductivities, but CuI at 4 times. The force constants were fitted to the forces in 140 randomly displaced supercells, without the long-range forces of Born charges, which need a gap.", "By direction, the solution came to 0.85 W/(m K) in the plane of a and b, and 0.93 along c.", "In r²SCAN+rVV10 the crystal has no gap, or one of under 0.1 eV. Heat that electrons carry, which is most of a good metal's, is left out, and so is their scattering of phonons. In our test, InAs, InSb and black phosphorus, whose calculated gaps are under 0.1 eV, came within 13% of their measured conductivities. Cu, TiC and θ-TaN came within 15% of the lattice's part in published calculations that have that scattering, but W was 4 times as high. Al was about 2 to 3.5 times as high as published even without it. TiN, HfN, TaC and NbC, which were checked for their high values, were 4 to 9 times as high as published lattice parts.", "The heat capacity is 1.41 MJ/(m³ K). In displacements as large as classical thermal motion's, the cubic forces are 40% of the harmonic ones. The strongest bonds set that figure, which says little of a loosely held atom. Over all the modes, most of which carry little heat, the phonons' widths are on average 7.9% of their frequencies, and would be 3.4% without four-phonon scattering. Four-phonon collisions make 39% of the scattering of those that carry the heat.", "Half of the heat is carried by phonons below 23 cm⁻¹, and nine tenths below 77, in a spectrum that reaches 183 and whose widest gap runs from 151 to 170. Half is carried by free paths of over 12 nm, in modes that hold 1.6% of the heat capacity. Half is carried by phonons that are faster than 1.3 km/s, and half by those that live longer than 9.4 ps. These medians follow whichever modes still carry the heat, so more scattering can raise them.", "By frequency, in steps of 20 cm⁻¹ from zero, the shares of the heat are 39, 31, 13, 7, 4 and 4%, with 1% above 120. By branch, counted from the lowest at each wavevector, the first 6 carry 24, 23, 21, 2, 4 and 3%, and the other 18 together 23%.", "These are the 8 modes with the largest shares of the heat on this mesh of 1,210 wavevectors, each with its number of equivalent wavevectors, its frequency, speed and lifetime, and their joint share: branch 3 at q = (1/11, 0, 0), ×4, 15 cm⁻¹, 3.0 km/s, 41 ps, 5.0%; branch 3 at q = (1/11, 0, 1/5), ×8, 23 cm⁻¹, 3.0 km/s, 15 ps, 3.8%; branch 3 at q = (0, 0, 1/5), ×2, 17 cm⁻¹, 2.9 km/s, 48 ps, 3.5%; branch 3 at q = (1/11, 1/11, 0), ×4, 23 cm⁻¹, 3.3 km/s, 26 ps, 3.3%; branch 2 at q = (1/11, 0, 0), ×4, 8 cm⁻¹, 1.6 km/s, 72 ps, 2.4%; branch 2 at q = (1/11, 0, 1/5), ×8, 10 cm⁻¹, 1.4 km/s, 40 ps, 2.0%; branch 2 at q = (2/11, 1/11, 1/5), ×16, 15 cm⁻¹, 1.4 km/s, 21 ps, 1.6%; branch 1 at q = (2/11, 1/11, 0), ×8, 11 cm⁻¹, 1.9 km/s, 22 ps, 1.5%. The modes nearest Γ also stand for the longer waves that the mesh misses, so their shares, and those of the lowest frequencies, depend on the mesh. The four-phonon rates are sampled at random, so the lifetime and share of a mode that is scattered mostly that way can be far off.", "It would be 66% higher without four-phonon scattering, the same with one isotope of each element, and 1% lower by relaxation times, which treat every collision as resisting the flow. Tunnelling between modes gives 15% of it, or 0.14 W/(m K), which is left out of the shares of the heat above. Our own correction for the longest sound waves, which phono3py's mesh samples poorly, gives 9% of the conductivity. In grains of 100 nm, whose walls scatter every phonon, it is 0.73 W/(m K), or 83% as much. That includes 0.14 W/(m K) of tunnelling, which was calculated again with the walls' scattering added to the modes' widths. Of the heat in those grains, tunnelling aside, half is carried below 27 cm⁻¹ and nine tenths below 85, and the lowest three branches carry 61%. With tunnelling, the conductivity within such a grain is 0.70 W/(m K) along a, 0.70 along b and 0.77 along c. Tunnelling isn't calculated again for the mean values without four-phonon scattering and with one isotope of each element, but is held at 0.14 W/(m K).", "By the fitted force constants, the lowest optical mode at Γ is 37 cm⁻¹, moving the atoms mostly perpendicular to c, with 47% of its kinetic energy on Ag and 47% on Te; and the lowest mode of the waves that double the cell, at q = (1/2, 0, 1/2), is 18 cm⁻¹, with 59% of its kinetic energy on Te, 24% on Zn and 18% on Ag. Under 40 cm⁻¹ the fit can be off by tens of cm⁻¹, and can hide a weak instability. A mode can be low because its atoms are heavy, so these shares needn't show which atom is held most loosely.", "At 600 K its phonons are strongly damped. Heat then also shifts their frequencies, which is left out, and can change the value by a third or more.", "A separate calculation of its harmonic spectrum, by frozen waves, found no imaginary mode at its own wavevectors."]}, "run_times": {"this_property": ["Drawing of randomly displaced supercells: 1 s on 4 vCPUs (AMD EPYC).", "r²SCAN+rVV10 single point, 144 runs: from 9 s (32 atoms, 16 k-points) to 2.0 min (40 atoms, 60 k-points) on 16 vCPUs, summing to 72 min.", "phono3py and FourPhonon, phonon Boltzmann transport with three-phonon scattering and randomly sampled four-phonon processes, after a fit of force constants to given forces (8 atoms, 1,210 three-phonon q-points): 2.8 min on 16 vCPUs (AMD EPYC).", "Together these used 20 vCPU-hours."]}}